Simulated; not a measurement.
{"formula": "CaSc2PaS6", "space_group": "R3", "property": "Bader charges", "method": {"name": "r²SCAN, with Bader's analysis of the density", "program": "our DFT code", "known_error": "In our tests on over 100 crystals, our DFT code's and VASP's mean charges of an element differed by 0.01 e in the median, and by about 0.3 e at most, in perchlorates, where our DFT code's match a calculation with all the electrons."}, "notes": ["A Bader charge is not an oxidation state: in a salt it's usually smaller, and in an alloy it also counts how the atoms share the space.", "Our own script averages the atoms' charges, and gives any maximum of the density on a bond between two like atoms of a non-metal or metalloid to those atoms.", "The values leave out spin–orbit coupling.", "The remaining notes are on the crystal's structure and ground state.", "Few compounds of Pa have been made, so a missing competing phase is likelier than usual.", "A partly filled 5f shell has several states in r²SCAN, and a calculation can end in one that is up to 0.1 eV per atom above the lowest, with another gap and another ranking of the magnetic orders.", "r²SCAN puts the filled 5f levels of protactinium too high and the empty ones too low, so the real gap may be much wider than r²SCAN's.", "With spin–orbit coupling a gap in r²SCAN is usually too narrow, so it needn't be nearer the real one than the gap without.", "r²SCAN can choose the wrong magnetic order, or give one to a crystal that really has none."], "caution": "The crystal's structure or ground state is in some doubt; see the notes after the results.", "structure": {"cell": {"a": 6.768, "c": 17.834}, "sites": [["Ca", "3a", 0, 0, 0], ["Sc", "3a", 0, 0, 0.2049], ["Sc", "3a", 0, 0, 0.7081], ["Pa", "3a", 0, 0, 0.5075], ["S", "9b", 0.0453, 0.3476, 0.7799], ["S", "9b", 0.0613, 0.7123, 0.279]], "relaxed_in": "r²SCAN", "starting_structure": "a calculated one from the Alexandria database"}, "values": {"mean_charges_e": {"Ca": 1.55, "Sc": 1.89, "Pa": 2.28, "S": -1.27}, "mean_basin_volumes_Å3": {"Ca": 13.9, "Sc": 10.3, "Pa": 20.9, "S": 30.1}}, "ground_state": {"method": "r²SCAN", "program": "our DFT code", "energy_above_hull_meV_per_atom": 60, "magnetic_order": "ferromagnetic"}, "notes_on_the_results": {"notes": ["The remaining notes are on the crystal's structure and ground state.", "The ground state's moments on protactinium are the spins alone, without the orbital moments that spin–orbit coupling brings. The real moments on protactinium, and their order, may be quite different, or they may vanish."]}, "run_times": {"this_property": ["Our DFT code, r²SCAN single point with Bader charges (10 atoms, 196 k-points, spin-polarised): 50 s on 16 vCPUs (Intel Xeon)."]}}